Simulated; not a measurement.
{"formula": "ZrNiAu", "space_group": "I4mm", "property": "relaxed structure and formation energy", "method": {"name": "r²SCAN", "program": "our DFT code", "known_error": "On alloys and other crystals with few anions or none in our tests, it missed measured formation enthalpies by 0.05 eV per atom and volumes by 1.5% on average. Its competing phases and elements may have used any of our builds. Put on one zero, their energies agreed within 0.13 meV per atom in nine of ten, but about one magnetic run in fifty ended in another state."}, "notes": ["A learned potential took the relaxation's first steps, and DFT finished it. No distortion of lower symmetry was looked for, except any that an order of spins or orbitals brings, so the crystal may be unstable against one.", "The values with spin–orbit coupling rest on a further run, with no atom moved. All the others leave it out. In our tests on six compounds, our DFT code and VASP differed by 0.01 eV per atom on average in the coupling's effect on the formation energy.", "The hull is built from a list of measured and predicted phases of these elements, in the same method. Most of those were relaxed by a learned potential and then loosely by DFT, which in a few left the potential's cell as it was.", "In our tests the cohesive energies of 22 transition metals missed by 0.4 eV per atom on average, and a compound carries its elements' errors in proportion.", "The states at the Fermi level are averaged over about 0.1 eV.", "The formation energy is relative to ω-Zr (lower in r²SCAN than its usual form), ferromagnetic fcc Ni and fcc Au.", "Our list of phases has no other structure of this formula, so none was compared."], "structure": {"cell": {"a": 3.406, "c": 8.557}, "sites": [["Zr", "2a", 0, 0, 0], ["Ni", "2a", 0, 0, 0.3483], ["Au", "2a", 0, 0, 0.6777]], "relaxed_in": "r²SCAN", "before_relaxation": {"source": "a calculated one, made by putting other elements into a structure from the Materials Project or the Crystallography Open Database and relaxing it with the learned potential PET-OMat", "space_group": "I4mm", "cell": {"a": 3.419, "c": 8.621}, "sites": [["Zr", "2a", 0, 0, 0], ["Ni", "2a", 0, 0, 0.3493], ["Au", "2a", 0, 0, 0.6781]]}}, "values": {"formation_energy_eV_per_atom": -0.523, "energy_above_hull_meV_per_atom": 39, "cohesive_energy_eV_per_atom": 5.11, "band_gap_eV": 0.0, "states_at_fermi_level_per_eV_per_atom": 0.39, "unenhanced_sommerfeld_coefficient_mJ_per_K2_per_mol_of_atoms": 0.91, "density_g_per_cm3": 11.6, "volume_Å3_per_atom": 16.55, "magnetic_order": "none", "formation_energy_with_spin_orbit_eV_per_atom": -0.545, "band_gap_with_spin_orbit_eV": 0.0, "states_at_fermi_level_with_spin_orbit_per_eV_per_atom": 0.39, "dimensions_of_bonding": 3, "is_polar": true, "nearest_neighbours_Å": {"Zr–Ni": 2.74, "Zr–Au": 2.76}, "neighbours": {"Zr": "5 Ni (4 at 2.74 and 1 at 2.98 Å), 5 Au (1 at 2.76 and 4 at 2.85 Å) and 4 Zr at 3.41 Å", "Ni": "5 Zr (4 at 2.74 and 1 at 2.98 Å) and 5 Au at 2.82 Å", "Au": "5 Zr (1 at 2.76 and 4 at 2.85 Å) and 5 Ni at 2.82 Å"}, "shortest_distances_of_other_pairs_Å": {"Ni–Ni": 3.41, "Au–Au": 3.41}, "lowest_mixture_of_other_formulas": [{"formula": "ZrAu2", "space_group": "I4/mmm", "share_of_atoms": 0.4, "formation_energy_eV_per_atom": -0.637, "structure_is_from": "the Materials Project"}, {"formula": "Zr2Ni2Au", "space_group": "P4/mbm", "share_of_atoms": 0.333, "formation_energy_eV_per_atom": -0.57, "structure_is_from": "OQMD"}, {"formula": "ZrNi3", "space_group": "P6_3/mmc", "share_of_atoms": 0.267, "formation_energy_eV_per_atom": -0.441, "structure_is_from": "the Materials Project"}], "energy_above_that_mixture_meV_per_atom": 39}, "notes_on_the_results": {"notes": ["No lower state came from starting with parallel spins."]}, "run_times": {"relaxation_and_ground_state": ["Our DFT code, r²SCAN single point, 4 runs (3 atoms): from 3 s (600 k-points, light settings) to 9 s (200 k-points, spin-polarised) on 4 vCPUs (Intel Xeon), summing to 27 s.", "Our DFT code, r²SCAN relaxation (3 atoms, 864 k-points, 4 steps): 8 s on 4 vCPUs (Intel Xeon 6975P-C).", "Our DFT code, r²SCAN relaxation (3 atoms, 4,608 k-points, 4 steps): 7 s on 16 vCPUs (AMD EPYC).", "Our DFT code, r²SCAN single point with band energies (3 atoms, 864 k-points, bands at 348 k-points): 17 s on 4 vCPUs (Intel Xeon Platinum 8259CL).", "Our DFT code, r²SCAN single point with density of states (3 atoms, 3,087 k-points): 9 s on 4 vCPUs (AMD EPYC).", "Our DFT code, r²SCAN+SOC single point with density of states (3 atoms, 3,087 k-points): 18 s on 16 vCPUs (Intel Xeon).", "Together these used 11 vCPU-minutes."]}}